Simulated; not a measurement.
{"formula": "SrGa2Si2O8", "space_group": "P2_1/c", "property": "point defect", "of": {"defect": "La on Sr's site"}, "method": {"name": "HSE06 supercell at one k-point, with the atoms held where r²SCAN left them after a search in PBEsol, and corrected for its size", "program": "VASP 6.6.1, with our DFT code for the band gap and the permittivities, and pydefect 0.10.1 for the correction"}, "notes": ["Charges from +1 to −1 were calculated, in a supercell of 104 atoms whose images lie 12.2 Å apart. There, at one mean-value k-point, away from Γ, VASP relaxed eleven defect structures with PBEsol, and then, with r²SCAN, the best at each charge that the defect held. A relaxation stops, often at its first step in the second functional, once it is predicted to gain under 4 meV more in the first or 8 meV in the second, and that gain is counted. One that runs out of steps may have up to 50 meV left. The size correction (after Kumagai and Oba) uses a static permittivity of 6.5 to 7.1 by axis.", "This La has its usual valence at a charge of +1, so at −1 the last electrons may be trapped on the host's atoms beside it. Only the nearest neighbours are listed, so longer bonds may be left out.", "The remaining notes are on the crystal's structure and ground state.", "The gap in r²SCAN is typically 20 to 30% too narrow, by our tests."], "caution": "Some of these results are doubtful; see the notes after them.", "structure": {"cell": {"a": 8.406, "b": 9.512, "c": 9.01, "beta": 90.72}, "sites": [["Sr", "4e", 0.2484, 0.0865, 0.1113], ["Ga", "4e", 0.0731, 0.6902, 0.0534], ["Ga", "4e", 0.4305, 0.0747, 0.7282], ["Si", "4e", 0.0595, 0.0817, 0.7435], ["Si", "4e", 0.4463, 0.7008, 0.062], ["O", "4e", 0.0115, 0.0689, 0.3098], ["O", "4e", 0.0593, 0.6285, 0.6232], ["O", "4e", 0.0635, 0.1932, 0.6074], ["O", "4e", 0.2365, 0.0741, 0.8197], ["O", "4e", 0.2747, 0.6441, 0.0067], ["O", "4e", 0.4261, 0.1965, 0.5727], ["O", "4e", 0.4382, 0.6363, 0.6193], ["O", "4e", 0.4842, 0.0985, 0.3058]], "relaxed_in": "r²SCAN", "starting_structure": "a calculated one from the Materials Project"}, "values": {"host_band_gap_eV": 5.97, "stable_charges": null, "transition_levels": [{"charges": "+1/-1", "above_valence_band_eV": null, "below_conduction_band_eV": null}]}, "ground_state": {"method": "r²SCAN", "program": "our DFT code", "energy_above_hull_meV_per_atom": 0, "magnetic_order": "none"}, "notes_on_the_results": {"notes": ["VASP then ran HSE06 on three of the defect's structures and on the perfect cell, with the atoms held. Those are the states that were stable in r²SCAN or might become so, with any other spin that lay lowest in PBEsol but that neither of the two could hold, and the hybrid hasn't tested any other charge. The valence-band top is the perfect cell's highest level, moved by r²SCAN's step from its k-point to the true top, and the gap of 6.0 eV is HSE06's by our DFT code.", "The study in r²SCAN has these doubts. At a charge of 0 the electron settles on La, whose empty 4f levels r²SCAN puts too low, so that charge's energy and levels aren't settled. The hybrid ran only on its structures, so a level beside a charge of 0 isn't settled here either.", "As the Fermi level rises through the gap, the defect's charge seems to go from +1 to −1. (+1/−1) isn't settled: at a charge of 0, the study in r²SCAN, with self-interaction taken out, traps its electron, and the hybrid binds it less than that study does, and by under 0.6 eV if at all, on a structure from that study. Whatever that state's energy, the charges +1 and −1 cross 5.59 eV above the valence-band top and 0.38 eV below the conduction-band bottom, so the donor level is at least that deep. The charge of −1 may not be stable at all, since the state at a charge of 0 may lie lower.", "Counting from the valence-band top, the study from r²SCAN's energies, in the same gap, has (+1/0) at 4.50 eV. That study's energy at a charge of 0 isn't plain r²SCAN's, whose self-interaction tends to spread a carrier. The trapped electron's energy is taken from its orbital, as calculated in the same structure without that carrier. Not all of that study's levels are settled.", "At a charge of +1, it has 7 O at 2.51 to 2.62 Å, where Sr had 7 O at 2.57 to 2.70 Å. At a charge of −1, it has 7 O at 2.17 to 2.69 Å, where Sr had 7 O at 2.57 to 2.70 Å, and one O atom has moved 1.4 Å off its site.", "With self-interaction taken out, the study in r²SCAN traps an electron 1.47 eV from the conduction-band bottom, at a charge of 0. Methods can differ by half an eV or more on such a carrier, even on one structure.", "Where La has a partly filled d or f shell, its levels are less sure, since its structures and spins come from semilocal functionals, and a hybrid too can misplace such a shell. At a charge of −1 the extra electrons spread widely from each of the search's usual starting structures that settled in PBEsol, whose conduction band lies too low. So four distorted starting structures were relaxed again at a k-point where that band lies 0.51 eV higher. The lowest structure that kept those electrons localised was relaxed in r²SCAN at the usual k-point, and kept them there too.", "These further numbers aren't settled. A state at a charge of 0 isn't counted, since a carrier is bound less than in r²SCAN with its self-interaction taken out. If it is counted, then by HSE06's own states, at +1, 0 and −1, (+1/0) lies 0.42 eV inside the conduction band.", "No starting structure put a second electron into the first one's distortion, so a state with two may lie lower than any here, which would deepen its level or add one.", "HSE06 often makes so wide a gap too narrow, by a few tenths of an eV or, in the widest, by over 2 eV, so levels may lie further from one edge or both than is given, and one just inside the true gap may be missed.", "The remaining notes are on the crystal's structure and ground state.", "Learned potentials relaxed some other structures of this formula and put them higher, and DFT didn't calculate them, so one may still be lower."], "on_the_method": {"known_error": "Twenty donors' levels were 0.13 eV from measured ones on average, but the eight deeper than 0.1 eV were 0.3 off and the worst 1.2."}}, "run_times": {"this_property": ["Our DFT code, r²SCAN single point (52 atoms, 16 k-points): 17 s on 16 vCPUs (Intel Xeon).", "Our DFT code, HSE06 single point (52 atoms, 8 k-points): 2.5 min on 32 vCPUs (Intel Xeon).", "Our DFT code, r²SCAN single point with band energies (52 atoms, 36 k-points, bands at 4 k-points): 33 s on 16 vCPUs (Intel Xeon).", "Our DFT code, r²SCAN DFPT Γ-point phonons, permittivity and Born charges with their ground state (52 atoms, 16 k-points, further k-points of its own for the field's response): 5.0 min on 16 vCPUs (Intel Xeon).", "pydefect, finite-size charge corrections, 19 runs: 2 to 4 s each on 4 vCPUs, summing to 45 s.", "Its runs, timed or not, include those on the perfect crystal, and the semilocal search for the defect's structures."]}}